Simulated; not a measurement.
{"defect": "a dangling bond on N, backed by three Ga", "passivant": "F", "place": "1.1 Å into the GaN from interface 2, the N face, (000-1), of GaN under SiO₂", "stack": "SiO₂ on the polar faces of GaN", "series": ["one dangling bond's passivants (at H176, a dangling bond on N, backed by three Ga) in a stack of SiO₂ on the polar faces of GaN, by the passivant", "F on the dangling bonds in a stack of SiO₂ on the polar faces of GaN"], "model": "The clean cell has 266 atoms and is 11.5 × 11.5 Å in the plane. It repeats 12 Å of GaN and 13 Å of amorphous SiO₂, with no vacuum. In the plane the GaN has r²SCAN's lattice constant (a = 3.184 Å). The film is one small, fully bonded network of about 2.3 g/cm³, which stands in for the glass. Interface 1 has 12 Ga–O bonds to the film. Interface 2 has seven N–Si and four N–Ga bonds to the film, with four Ga atoms in the film beside it. Both faces' bonding was chosen by counting electrons, to fill every bond and to offset the crystal's polarisation. The cell has one threefold Ga atom and three threefold O atoms. The cell is one of 48 networks that were annealed by switching bonds under a model of springs, with six H atoms on chosen sorts of site. The learned potential PET-MAD relaxed the lowest, and r²SCAN chose among eight for a low energy, a clean gap, a small field in the channel and a usual density. The cell was aged until 47 anneals and pushes with PET-MAD proposed nothing that r²SCAN put 0.01 eV lower. r²SCAN then relaxed its atoms and its period. A real interface has many local structures, and this is only one.", "method": "Plane-wave PAW DFT in our DFT code, with waves that fade out about a cutoff of 510 eV and end at 561, the one k-point (¼, ¼, ¼) and 0.01 eV of Gaussian smearing. The meta-GGA r²SCAN and the screened hybrid HSE06 each relaxed all the atoms, at a fixed lattice. The learned potential PET-MAD, which knows no charge, relaxed 12 starts of the bare defect and 40 with the passivant, and proposed their forms. Rough neutral single points, and then the relaxed states' orbitals, suggested which charges could be stable with the Fermi level between about -1.1 and 4.8 eV on HSE06's scale below. No charge past ±4 was tried, nor past ±2 in a cell that differs from the clean one only by an O atom or an added H. r²SCAN relaxed the likeliest forms, and any that were built by rule, with the charge +1, 0 or −1 when bare and +4, +3, +2, +1, 0, −1 or −2 with the passivant. In each charge that the passivated one held, it also relaxed any new form among the lowest two that another learned potential found from those forms and 32 or more distortions. For the passivated defect that search had two rounds, whose starts and forms are counted together, repeats included. The second had more and other distortions, and handed up to twice as many forms to r²SCAN. HSE06 relaxed the lowest of them, and further starts. Each charge's lowest state was then solved again with a free spin and a search for lower electronic states. A charge counts only if it stays at the defect, and its periodic images are removed by this study's own solution of Komsa and Pasquarello's model for layered dielectrics. The single points are only of the charges that HSE06 holds. So small a cell can't show a shallow level. A layer's band edges are calculated apart, in the same functional on a k-mesh, and lined up by the potential at its inner atoms. They are the bulk material's, and lack a thin layer's confinement, though a monolayer's are those of the lone sheet. A crystal's have r²SCAN's shift from spin–orbit coupling, which nothing else has, and a glass's lie in the tails of its bands. No energy has vibrations or temperature.", "known_errors": "Against 10 measured activation energies of H₂'s reaction with dangling bonds and of the H's loss, with zero-point terms, HSE06 was 0.35 eV off on average (16% of their size). That missed our marks, but beat predicting no change between like cases. The others' mean misses were: HISS 0.36 eV (17%), r²SCAN 0.39 eV (18%). At the Si and Ge of a channel, its barriers counted from H₂ in the gas were on average 0.33 eV too low (21%), and its energies to free an H atom 0.48 eV too high (18%). Some of the measured barriers count from H₂ dissolved in the oxide, which could move that first error by 0.1 eV (6%) either way. Those are all in Si, SiGe, SiC or SiO₂, and no other material's, passivant's or step's energy was checked. r²SCAN's anharmonic X–H stretches were on average 2.6% from 12 measured ones, some of them on free surfaces. That failed our check, as it did no better between like cases than predicting no change. Against 10 measured levels of dangling bonds at Si and SiC under SiO₂, HSE06 was 0.58 eV off on average (28% of the gap). That failed our check, as it did no better between like cases than predicting no change. On Si its +1/0 levels were on average 0.31 eV too low (28%), and its 0/−1 levels 0.13 eV too high (12%). On SiC those of a C adatom over a second-layer C, which may not be the measured centre, were 2.01 eV too high (62%). On the hollow site, which was tried afterwards, its +1/0 level was 0.43 eV too low (13%), and its 0/−1 level 0.92 eV too high (28%). Against 46 measured levels of main-group defects in bulk crystals, placed in the middle of such stacks' channels, HSE06 gave a value for 43, and was 0.13 eV off on average (7% of the gap). That missed our marks, but beat predicting no change between like cases. Against 24 measured levels of transition metals placed likewise, HSE06 was 0.18 eV off on average (13% of the gap). That passed our check. Against 9 measured levels in insulators, which are less surely assigned, HSE06 gave a value for 7, and was 0.54 eV off on average (8% of the insulator's calculated gap), mostly too low. That missed our marks, but beat predicting no change between like cases. Against 36 measured valence offsets at insulators, HSE06 was 0.73 eV off on average (36% of their size), mostly too low. That missed our marks, but beat predicting no change between like cases. HSE06's isotropic hyperfine couplings were a median of 22% from 9 measured ones. That missed our marks, but beat predicting no change between like cases. This stack's HSE06 barrier for holes from GaN into amorphous SiO₂, at its (0001) face, is 1.16 eV (53%) under the median of 4 laboratories' measurements, which span 1.4 eV. This stack's HSE06 barrier for holes from GaN into amorphous SiO₂, at its (000-1) face, is 1.60 eV (60%) under the median of 2 laboratories' measurements, which span 1.1 eV. This stack's HSE06 barrier for electrons from GaN into amorphous SiO₂, at its (0001) face, is 0.31 eV (11%) over one laboratory's measurement. This stack's HSE06 barrier for electrons from GaN into amorphous SiO₂, at its (000-1) face, is 1.10 eV (52%) over one laboratory's measurement. A 4×4 k-mesh moved r²SCAN's formation energies of seven defects by up to 0.03 eV (about 1%) in a stack on Si that is 12 Å wide, and a Si vacancy's by 0.18 eV (about 5%) in one of 11 Å. The search for forms had one round unless the method says two, and it can miss a lower one, above all in a glass. After one round, a harder search put some charge over 0.1 eV lower in r²SCAN in 18 of 70 random defects, by 0.55 eV on average (19% of those formation energies) and up to 1.3. After two, a third round did so in 8 of 50 others, by 0.47 eV on average (23% of those formation energies) and up to 1.0. A state with fewer than two unpaired electrons had our DFT code's light search for lower electronic states, and its standard one lowered none of 180 such states. In 139 defects, VASP's r²SCAN levels on the same structures differed by 0.02 eV on average (0.8% of the first layer's HSE06 gap). In 73 cases drawn at random, a wider search from another seed found a passivated form over 0.1 eV lower in r²SCAN for 21, by up to 3.44 eV (74% of its binding energy). In 69 cases, VASP's r²SCAN binding energy on the same structures differed by 0.03 eV on average (0.5%).", "notes": ["The stack was built round an H atom at this site, so a larger passivant may have less room than one that was there as the insulator grew.", "In each charge the search preferred forms in which the passivant stays as a cap on that atom. One with other bonds can be lower.", "In HSE06's charge −1 the passivant has left the defect's own atoms, and bonds to Ga18 and Si209.", "In HSE06's charge −2 the passivant has left the defect's own atoms, and bonds to Ga18 and Si209.", "The lone interstitial: In HSE06's charge −1 it brings the new bonds Ga53–F267, Ga56–F267 and Ga58–F267. Charge +4 and +3 is lower in part of the gap, with holes in a new bond between two of the stack's anions beside the F.", "Where a charge has rebonded, that goes into its binding and reaction energies too.", "At a level outside the gap of GaN, one of the two charges would in time give its carrier to those bands. It stays at the defect here, since this thin cell's gap is wider or its own atoms hold it.", "With the passivant: In HSE06's charge −1 and −2 every held start rebonded, so that the defect left the site at which it was made, or spread into the glass. A level to a charge that stayed includes that rearrangement, which needn't be undone when the carrier returns.", "With the passivant: In r²SCAN charge 0 lies 0.28 eV lower, by its relaxation alone, once the defect has moved to a site nearby, which isn't counted here."], "conventions": "Edges, levels and orbitals count from each functional's own valence edge of GaN, where that layer comes nearest to the bare defect, though a lone interstitial inside that layer counts from the edge at its own place. A built-in field makes that edge vary with depth, which moves any energy that changes the charge. A binding energy is what it takes to remove the passivant, and a reaction energy is negative where passivation gives energy off. An energy at an edge or at mid-gap has the Fermi level there in GaN, and each defect in its lowest held charge. Atoms keep their numbers in the clean stack, added ones follow those, and z runs across the layers. Each near atom is at its periodic image nearest the defect, so a bond may cross the cell's edge. An IAO charge is an atom's charge in our DFT code's intrinsic atomic orbitals.", "band_edges_eV": {"HSE06": {"GaN": {"valence": 0.0, "conduction": 3.21}, "amorphous SiO₂": {"valence": -1.06, "conduction": 6.41}}, "HISS": {"GaN": {"valence": 0.0, "conduction": 4.06}, "amorphous SiO₂": {"valence": -1.29, "conduction": 7.25}}, "TASK": {"GaN": {"valence": 0.0, "conduction": 3.11}, "amorphous SiO₂": {"valence": -0.89, "conduction": 7.6}}, "r²SCAN": {"GaN": {"valence": 0.0, "conduction": 2.36}, "amorphous SiO₂": {"valence": -0.76, "conduction": 5.6}}, "G₀W₀ from HSE06, in the bulk crystal, on HSE06's scale, with no like correction to the defect's levels": {"known_error": "G₀W₀'s edges aren't shown to be better than the hybrids'. It has no vertex terms or vibrations, its gap of Si is 1.41 eV, or 26% over the 1.12 measured at room temperature, and a start from r²SCAN made seven crystals' gaps 6 to 15% narrower.", "GaN": {"valence": -0.8, "conduction": 3.11}}}, "binding_energy_eV": {"against a free F atom": {"with both in charge 0": {"HSE06": 1.44, "HISS": 1.29, "r²SCAN": 1.61}, "with both in charge −1": {"HSE06": 1.97, "HISS": 2.05, "r²SCAN": 2.38}, "at the valence edge": {"r²SCAN": 1.61}, "at mid-gap": {"HSE06": 1.76, "HISS": 1.83, "r²SCAN": 2.24}, "at the conduction edge": {"HSE06": 2.91, "HISS": 3.41, "r²SCAN": 2.95}}, "against interstitial F, as found at one place 4.9 Å into the GaN": {"at the valence edge, with that as the fluoride ion": {"r²SCAN": 1.96}, "at mid-gap, with that as the fluoride ion": {"HSE06": 1.45, "r²SCAN": 1.41}, "at the conduction edge, with that as the fluoride ion": {"HSE06": 1.0, "r²SCAN": 0.94}, "at the valence edge, with that in its lowest charge, which in HSE06 is +4": {"r²SCAN": 0.48}}}, "reaction_energy_at_mid-gap_eV": {"exchanging atoms with F₂ molecules": {"HSE06": -0.98, "HISS": -1.18, "r²SCAN": -1.38}, "from HF, giving off 1/2 H₂": {"HSE06": 1.93, "HISS": 1.86, "r²SCAN": 1.43}}, "effect on the gap of GaN": {"bare, it has a deep level in the gap; with the passivant, it has a deep level in the gap, with a charge that has rebonded, apart from carriers that the stack's own atoms trap beside it": ["HSE06", "HISS"], "bare, it has a deep level in the gap; with the passivant, it has a deep level in the gap, with a charge that has rebonded": ["TASK", "r²SCAN"]}, "lowest_held_charges_as_the_Fermi_level_rises_through_that_gap": {"bare": {"HSE06": ["0", "−1"], "HISS": ["0", "−1"], "TASK": ["0", "−1"], "r²SCAN": ["0", "−1"]}, "passivated": {"HSE06": ["+1 (with carriers in a trap beside the site)", "0", "−1", "−2"], "HISS": ["+1 (with carriers in a trap beside the site)", "0", "−1", "−2"], "TASK": ["0", "−1", "−2"], "r²SCAN": ["0", "−1", "−2"]}}, "charge_transition_levels_eV": {"bare": {"+1/0": {"HSE06": -0.05, "HISS": 0.0, "TASK": -0.84, "r²SCAN": -0.73}, "0/−1": {"HSE06": 1.82, "HISS": 2.25, "TASK": 1.3, "r²SCAN": 1.32}}, "passivated": {"0/−1": {"HSE06": 1.29, "HISS": 1.49, "TASK": 0.47, "r²SCAN": 0.55}, "−1/−2": {"HSE06": 2.28, "HISS": 2.7, "TASK": 1.74, "r²SCAN": 1.79}}}, "agreement_of_the_functionals": {"spread_of_the_binding_energy_at_mid-gap": "0.48 eV, or 27% of HSE06's binding energy", "all_give_the_reaction_with_the_elements_one_sign": true}, "bare_at_mid-gap_in_HSE06": [{"charge": "0", "net_spin_moment_mu_B": 1, "atoms": [{"atom": "N4", "bonds_angstrom": {"Ga17": 1.9, "Ga20": 1.9, "Ga18": 1.904}, "bond_angles_degrees": [114.7, 118.1, 120.3], "iao_charge": -0.57, "iao_charge_in_the_clean_stack": -0.83}], "largest_move_of_a_host_atom_angstrom": {"within 5 Å": 0.19, "beyond": 0.08}, "hirshfeld_spins": {"N4": 0.75}, "hyperfine_couplings_MHz": [{"atom": "N4", "isotope": "N-14", "isotropic": 37.1, "principal_values": [-3.1, -3.0, 117.5]}, {"atom": "Ga20", "isotope": "Ga-69", "isotropic": -100.5, "principal_values": [-102.7, -101.2, -97.7]}, {"atom": "O213", "isotope": "O-17", "isotropic": -14.7, "principal_values": [-23.4, -10.3, -10.3]}, {"atom": "N33", "isotope": "N-14", "isotropic": 6.1, "principal_values": [3.8, 3.8, 10.8]}], "localised_orbitals": [{"eV": 2.41, "spin": "down", "filling": 0.0, "share_on_the_near_atoms": 0.92, "largest_shares": {"N4": 0.68}}], "included_correction_for_periodic_images_eV": 0.0}], "passivated_in_HSE06": [{"charge": "+2", "net_spin_moment_mu_B": 0, "atoms": [{"atom": "F267", "bonds_angstrom": {"N4": 1.457}, "iao_charge": -0.22}, {"atom": "N4", "bonds_angstrom": {"F267": 1.457, "Ga18": 1.961, "Ga17": 1.967, "Ga20": 1.975}, "bond_angles_degrees": [81.9, 109.0, 111.4, 115.2, 117.2, 119.2], "iao_charge": -0.41, "iao_charge_in_the_clean_stack": -0.83}, {"atom": "Ga169", "bonds_angstrom": {"O172": 1.751, "N8": 1.9, "O170": 1.914, "O251": 1.942}, "bond_angles_degrees": [87.9, 101.4, 104.5, 107.4, 110.2, 137.0], "iao_charge": 1.17, "iao_charge_in_the_clean_stack": 1.16}, {"atom": "O171", "bonds_angstrom": {"O170": 1.482, "Si186": 1.749}, "bond_angles_degrees": [126.6], "iao_charge": -0.42, "iao_charge_in_the_clean_stack": -0.89}], "new_bonds_angstrom": {"N4–F267": 1.46, "Ga169–O251": 1.94, "O170–O171": 1.48}, "broken_bonds_angstrom": {"Ga169–O171": 2.43}, "largest_move_of_a_host_atom_angstrom": {"within 5 Å": 0.82, "beyond": 0.33}, "localised_orbitals": [{"eV": 3.86, "spin": "both", "filling": 0.0, "share_on_the_near_atoms": 0.55, "largest_shares": {"N4": 0.2, "F267": 0.12, "O170": 0.04, "O171": 0.03}}], "included_correction_for_periodic_images_eV": 0.58}, {"charge": "+1", "net_spin_moment_mu_B": 1, "atoms": [{"atom": "F267", "bonds_angstrom": {"N4": 1.438}, "iao_charge": -0.2}, {"atom": "N4", "bonds_angstrom": {"F267": 1.438, "Ga17": 1.954, "Ga18": 1.955, "Ga20": 1.966}, "bond_angles_degrees": [85.7, 109.3, 111.7, 113.6, 114.1, 119.9], "iao_charge": -0.41, "iao_charge_in_the_clean_stack": -0.83}, {"atom": "O171", "bonds_angstrom": {"Si186": 1.653}, "iao_charge": -0.54, "iao_charge_in_the_clean_stack": -0.89}, {"atom": "Ga169", "bonds_angstrom": {"O170": 1.777, "O172": 1.777, "N8": 1.946, "O251": 2.044}, "bond_angles_degrees": [83.7, 96.1, 96.2, 102.7, 108.9, 148.3], "iao_charge": 1.16, "iao_charge_in_the_clean_stack": 1.16}], "new_bonds_angstrom": {"N4–F267": 1.44, "Ga169–O251": 2.04}, "broken_bonds_angstrom": {"Ga169–O171": 2.61}, "largest_move_of_a_host_atom_angstrom": {"within 5 Å": 0.56, "beyond": 0.25}, "hirshfeld_spins": {"O171": 0.74, "O158": 0.15}, "hyperfine_couplings_MHz": [{"atom": "O171", "isotope": "O-17", "isotropic": -45.9, "principal_values": [-297.8, 79.4, 80.9]}, {"atom": "O158", "isotope": "O-17", "isotropic": -11.8, "principal_values": [-71.2, 17.2, 18.6]}, {"atom": "O170", "isotope": "O-17", "isotropic": -36.6, "principal_values": [-57.0, -26.7, -26.2]}, {"atom": "F267", "isotope": "F-19", "isotropic": 6.0, "principal_values": [-19.1, -14.7, 51.9]}], "localised_orbitals": [{"eV": 2.03, "spin": "down", "filling": 0.0, "share_on_the_near_atoms": 0.8, "largest_shares": {"O171": 0.69, "O158": 0.15}}], "included_correction_for_periodic_images_eV": 0.14}, {"charge": "0", "net_spin_moment_mu_B": 0, "atoms": [{"atom": "F267", "bonds_angstrom": {"N4": 1.444}, "iao_charge": -0.19}, {"atom": "N4", "bonds_angstrom": {"F267": 1.444, "Ga17": 1.949, "Ga18": 1.954, "Ga20": 1.96}, "bond_angles_degrees": [81.8, 110.2, 111.0, 112.7, 115.7, 122.0], "iao_charge": -0.42, "iao_charge_in_the_clean_stack": -0.83}], "new_bonds_angstrom": {"N4–F267": 1.44}, "largest_move_of_a_host_atom_angstrom": {"within 5 Å": 0.35, "beyond": 0.09}, "included_correction_for_periodic_images_eV": 0.0}, {"charge": "−1", "net_spin_moment_mu_B": 1, "atoms": [{"atom": "F267", "bonds_angstrom": {"Si209": 1.778, "Ga18": 2.131}, "bond_angles_degrees": [100.2], "iao_charge": -0.53}, {"atom": "N4", "bonds_angstrom": {"Ga17": 1.883, "Ga20": 1.885, "Ga18": 1.907}, "bond_angles_degrees": [117.8, 118.0, 121.7], "iao_charge": -0.58, "iao_charge_in_the_clean_stack": -0.83}], "new_bonds_angstrom": {"Ga18–F267": 2.13, "Si209–F267": 1.78}, "largest_move_of_a_host_atom_angstrom": {"within 5 Å": 0.53, "beyond": 0.12}, "hirshfeld_spins": {"N4": 0.75}, "hyperfine_couplings_MHz": [{"atom": "N4", "isotope": "N-14", "isotropic": 35.4, "principal_values": [-5.4, -5.3, 117.0]}, {"atom": "F267", "isotope": "F-19", "isotropic": 41.6, "principal_values": [4.4, 5.7, 114.6]}, {"atom": "Ga17", "isotope": "Ga-69", "isotropic": -109.8, "principal_values": [-112.8, -110.0, -106.6]}, {"atom": "Ga20", "isotope": "Ga-69", "isotropic": -103.7, "principal_values": [-106.4, -104.6, -100.2]}], "localised_orbitals": [{"eV": 3.18, "spin": "down", "filling": 0.0, "share_on_the_near_atoms": 0.92, "largest_shares": {"N4": 0.67}}], "included_correction_for_periodic_images_eV": 0.14, "near_atoms_angstrom": {"N4": [0.27, -0.31, 0.81], "F267": [-0.83, 0.9, -1.2], "Ga18": [-1.09, 1.02, 0.91], "O213": [-0.56, -1.67, -1.44], "Ga20": [2.06, 0.22, 1.08], "Ga17": [-0.13, -2.14, 0.95], "O171": [1.67, -0.28, -1.89], "Si186": [0.47, -1.09, -2.61], "N5": [-0.62, 2.78, 0.31], "H175": [-2.87, 0.39, -0.52], "N2": [-2.88, 0.48, 0.49], "Si209": [-0.53, 2.61, -1.58], "Ga169": [2.26, 1.47, -1.65], "N33": [-1.09, 1.0, 2.95], "O170": [0.82, 2.21, -2.39], "Ga49": [0.23, -0.29, 3.56], "N32": [-0.17, -2.11, 2.96], "N35": [2.04, 0.22, 3.03], "O162": [-1.97, 2.72, -2.28]}}, {"charge": "−2", "net_spin_moment_mu_B": 0, "atoms": [{"atom": "F267", "bonds_angstrom": {"Si209": 1.766, "Ga18": 2.131}, "bond_angles_degrees": [100.5], "iao_charge": -0.53}, {"atom": "N4", "bonds_angstrom": {"Ga20": 1.838, "Ga17": 1.839, "Ga18": 1.857, "Ga49": 2.16}, "bond_angles_degrees": [91.0, 94.5, 95.0, 118.4, 119.1, 121.4], "iao_charge": -0.93, "iao_charge_in_the_clean_stack": -0.83}, {"atom": "Ga136", "bonds_angstrom": {"N129": 1.872, "N122": 1.9, "N121": 1.903}, "bond_angles_degrees": [114.1, 117.8, 119.1], "iao_charge": 0.96, "iao_charge_in_the_clean_stack": 0.96}, {"atom": "O153", "bonds_angstrom": {"Si185": 1.627, "Ga150": 1.853}, "bond_angles_degrees": [115.9], "iao_charge": -0.87, "iao_charge_in_the_clean_stack": -0.81}], "new_bonds_angstrom": {"N4–Ga49": 2.16, "Ga18–F267": 2.13, "Si209–F267": 1.77}, "broken_bonds_angstrom": {"Ga136–O153": 2.87}, "largest_move_of_a_host_atom_angstrom": {"within 5 Å": 0.54, "beyond": 0.47}, "localised_orbitals": [{"eV": 1.4, "spin": "both", "filling": 1.0, "share_on_the_near_atoms": 0.84, "largest_shares": {"N4": 0.51}}], "included_correction_for_periodic_images_eV": 0.46}], "higher_forms_with_the_passivant": {"charge +1": {"r²SCAN": [{"eV_higher": 0.86, "net_spin_moment_mu_B": 1, "new_bonds_angstrom": {"N4–F267": 1.4, "Ga18–F267": 2.06}, "broken_bonds_angstrom": {"N4–Ga18": 2.72}}]}}, "charges_tried_and_not_held_with_the_passivant": {"r²SCAN": {"+4": "a hole lay in the stack's own filled states, wholly or in part", "+3": "the charge or a change of bonds went elsewhere in the stack", "+2": "a hole lay in the stack's own filled states, wholly or in part"}}, "run_times": ["r²SCAN relaxation in our DFT code, 42 runs (265 to 267 atoms): 59 to 3,384 s each on 16 vCPUs (AMD EPYC, AMD EPYC 9755, Intel Xeon, Intel Xeon Platinum 8259CL).", "search of the defect's forms with the learned potential PET-MAD, 5 runs (265 to 267 atoms): 138 to 379 s each on 16 vCPUs (AMD EPYC, Intel Xeon).", "r²SCAN single point with a search for lower states in our DFT code, 12 runs (265 to 267 atoms): 202 to 1,254 s each on 16 vCPUs (AMD EPYC, Intel Xeon).", "r²SCAN rough single points on the proposed forms in our DFT code, 8 runs (265 to 267 atoms): 109 to 247 s each on 16 vCPUs (AMD EPYC, AMD EPYC 9755, AMD EPYC 9R45, Intel Xeon, Intel Xeon 6975P-C).", "HSE06 relaxation in our DFT code, 6 runs (265 to 267 atoms): 371 to 1,102 s each on 16 vCPUs (AMD EPYC, Intel Xeon).", "HSE06 single point with a search for lower states in our DFT code (266 atoms): 41 s on one H200.", "HSE06 relaxation in our DFT code, 8 runs (265 to 267 atoms): 374 to 1,302 s each on 32 vCPUs (AMD EPYC, Intel Xeon).", "HSE06 single point with a search for lower states in our DFT code, 9 runs (265 to 267 atoms): 670 to 5,509 s each on 32 vCPUs (AMD EPYC, Intel Xeon).", "HISS single point with a search for lower states in our DFT code, 3 runs (265 atoms): 933 to 2,980 s each on 32 vCPUs (AMD EPYC, Intel Xeon).", "HISS single point with a search for lower states in our DFT code (266 atoms): 93 s on one H200.", "TASK single point with a search for lower states in our DFT code, 4 runs (265 to 266 atoms): 142 to 501 s each on 16 vCPUs (AMD EPYC, Intel Xeon, Intel Xeon 6975P-C).", "r²SCAN relaxation in our DFT code, 14 runs (266 atoms): 12 to 53 s each on one H100.", "relaxations with a learned potential, and not DFT, 17 runs (266 to 267 atoms): 5 to 19 s each on one shared H100.", "r²SCAN single point with a search for lower states in our DFT code, 4 runs (266 atoms): 13 to 16 s each on one H100.", "HSE06 relaxation in our DFT code, 5 runs (266 atoms): 18 to 40 s each on one H100.", "HSE06 single point with a search for lower states in our DFT code, 5 runs (266 atoms): 40 to 54 s each on one H100.", "HISS single point with a search for lower states in our DFT code, 5 runs (266 atoms): 55 to 88 s each on one H100.", "TASK single point with a search for lower states in our DFT code, 5 runs (266 atoms): 15 to 19 s each on one H100."]}